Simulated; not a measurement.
{"formula": "Cr2(PO4)3", "space_group": "R-3", "property": "effective masses", "method": {"name": "HSE06 without spin–orbit coupling or phonons, as the bare bands' conductivity masses, averaged over each edge's carriers at 300 K", "program": "dft"}, "notes": ["HSE06 can hold up moments and open a false gap in a compound that is really a metal, as many with one d electron or a mixed valence are.", "Coordinates of k are in the reciprocal axes of the conventional cell.", "The remaining notes are on the crystal's structure and ground state.", "r²SCAN+U can choose the wrong magnetic order, or give one to a crystal that really has none."], "caution": "Some of these results are doubtful; see the notes after them.", "structure": {"cell": {"a": 8.203, "c": 21.505}, "sites": [["Cr", "6c", 0, 0, 0.1399], ["Cr", "6c", 0, 0, 0.3553], ["P", "18f", 0.0028, 0.2832, 0.7493], ["O", "18f", 0.015, 0.1887, 0.0888], ["O", "18f", 0.0059, 0.8147, 0.1893], ["O", "18f", 0.0763, 0.2113, 0.6969], ["O", "18f", 0.0794, 0.2193, 0.4032]], "relaxed_in": "r²SCAN+U (U = 1 eV on Cr)", "starting_structure": "a calculated one from the Materials Project"}, "values": {"electron_mass_mₑ": 2.7, "electron_mass_in_the_lightest_direction_mₑ": 1.9, "electron_mass_in_the_heaviest_direction_mₑ": 26, "electron_density_of_states_mass_mₑ": 4.4, "effective_density_of_conduction_states_at_300_K_per_cm3": 2.4e+20, "hole_mass_mₑ": 5.0, "hole_mass_in_the_lightest_direction_mₑ": 3.5, "hole_mass_in_the_heaviest_direction_mₑ": 32, "hole_density_of_states_mass_mₑ": 6.4, "effective_density_of_valence_states_at_300_K_per_cm3": 4.1e+20}, "ground_state": {"method": "r²SCAN+U", "program": "dft", "energy_above_hull_meV_per_atom": 77, "magnetic_order": "ferromagnetic"}, "notes_on_the_results": {"notes": ["Electrons at 300 K, from the DFT code's levels in HSE06, without spin–orbit coupling, which isn't set up here for magnets. The sums are on a k-mesh of 1,728 points, which is filled where there are carriers. HSE06's levels were found at 434 distinct points, and give a gap of 0.64 eV. The electrons lie in six valleys near k = (0.63, −0.35, 0.82).", "Over all their valleys, the conductivity mass is 1.87 mₑ in the ab plane and 26.1 along c, with a harmonic mean of 2.70. The density-of-states mass is 4.44 mₑ, and so the complexity factor is 2.1, which is that mass over the conductivity mass's harmonic mean in all three directions, both unrounded, to the power 3/2. Among the calculated states within 0.1 eV of the edge, the next band of its spin lies at least 0.09 eV higher at the same wavevector.", "The electrons' edge is of the majority spin. The density-of-states mass is that of one band with both spins which would hold as many carriers. The masses are averaged over any magnetic domains, with the moments held in their order, which a real crystal may have lost at 300 K.", "Holes at 300 K, from the DFT code's levels in HSE06, without spin–orbit coupling, which isn't set up here for magnets. The sums are on a k-mesh of 768 points, which is filled where there are carriers. HSE06's levels were found at 202 distinct points, and give a gap of 0.64 eV. The holes lie in six valleys near k = (0.69, −0.32, 0.05).", "Over all their valleys, the conductivity mass is 3.51 mₑ in the ab plane and 32.0 along c, with a harmonic mean of 4.99. The density-of-states mass is 6.41 mₑ, and so the complexity factor is 1.5, which is that mass over the conductivity mass's harmonic mean in all three directions, both unrounded, to the power 3/2. Somewhere among the calculated states within 0.1 eV of the edge, the band meets the next of its spin.", "The holes' edge is of the majority spin. The density-of-states mass is that of one band with both spins which would hold as many carriers. The masses are averaged over any magnetic domains, with the moments held in their order, which a real crystal may have lost at 300 K.", "Real carriers in bands so narrow often hop as small polarons, which are left out.", "The remaining notes are on the crystal's structure and ground state.", "The Cr ions lie on a symmetry axis and, by a rough count from the net moment, may have their d level partly filled. Uniform strains that split it led to no clearly lower state, but no run started from a Jahn–Teller distortion that alternates from ion to ion. So r²SCAN+U could have missed a gap that needs such a distortion, or an order of the orbitals or charges.", "The crystal comes out as a metal with its U, which suits insulators: a U favours moments, and an order of charges or orbitals that would open a gap can be missed."], "on_the_method": {"known_error": "We have no test on magnets or on bands so narrow or on so narrow a gap, and in our tests on 15 crystals without moments and with gaps over 1 eV, HSE06's electron masses were typically 10% from the measured ones, while holes' are less sure."}}, "run_times": {"this_property": ["HSE06 single point with band energies, 89 runs (34 atoms, 50 k-points, spin-polarised): from 4.9 min (bands at 1 k-point) to 33 min (bands at 8 k-points) on 32 vCPUs, summing to 18 h.", "PBEsol+U single point, 6 runs (34 atoms, 9 k-points, spin-polarised): 10 to 41 s each on 4 vCPUs (AMD EPYC), summing to 3.0 min.", "PBEsol+U search for the lowest filling of the orbitals (34 atoms, 9 k-points, spin-polarised, light settings): 72 s on 4 vCPUs (AMD EPYC).", "Together these used 591 vCPU-hours."]}}